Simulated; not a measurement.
{"material": "amorphous SiO₂/largely crystalline HfO₂ with an oxide layer of 50% Ac and 50% Hg", "family": "dipole layers between amorphous silica and largely crystalline hafnia", "design": {"dopant": "Hg", "codopant": "Ac", "share": 50}, "added_cations_1e14_per_cm2": {"Ac": 3.63, "Hg": 3.63}, "method": "Learned potentials made this structure. NEP89 quenched the two films, and PET-MAD relaxed them, and then, with every mass set to 25 u, melted the middle of the stack at 5000 K, held it at 3200 K for 4.5 ps, cooled it to 1400 K in 9 ps and then to 100 K, and relaxed it. r²SCAN at 500 eV (PAW, Γ point, dipole correction) then relaxed it for up to 12 steps, towards 0.12 eV/Å. Atoms tagged 0 stayed where the potentials put them, and those tagged 2 moved as one body. The undoped stacks' and crystalline oxides' values were calculated beforehand in the DFT code, with the same PAW files. A threshold shift is the vacuum step of a blank, which is the same stack with a layer of HfO₂, less this stack's.", "check_against_measurements": "This method missed its check: for six elements, differences between mean shifts were 0.32 V off, where 0.25 was allowed and predicting no change gives 0.44. That supports a large change's direction, and not its size. The other quantities are unchecked. No measured shift was compared for Ac. No measured shift was compared for Hg.", "limits": "There is no silicon channel, gate metal or fixed charge, and the layer was put at the interface by hand. The potentials have no explicit long-range electrostatics. PET-MAD's energies favour large dipoles more than r²SCAN's do, so it probably exaggerates differences between layers. The slab's free faces can set its gap. The melt's height is fixed by an assumed volume for each oxide, which the added thickness mostly repeats.", "note": "This is one small glass. Its step scatters from glass to glass by 0.6 to 1.2 V, depending on the layer, so only the mean of many is a prediction. A state's shares are as the DFT code divides it among the atoms, and another division would give other shares.", "zero_of_the_shifts": "The blank only adds HfO₂ to HfO₂, which should shift nothing, yet its vacuum step lies 0.26 ± 0.05 V from that of the stack with no layer, for an unknown cause. So the zero of these shifts is unsure by about that much, and those from the blank were mostly more negative than the measured ones.", "r2SCAN": {"vacuum_step_hafnia_less_silica_eV": 0.06, "slab_gap_eV": 0.928, "highest_filled_state_shares": {"Si": 0.0, "O": 0.95, "Hf": 0.05, "Ac": 0.0, "Hg": 0.0}, "lowest_empty_state_shares": {"Si": 0.02, "O": 0.49, "Hf": 0.01, "Ac": 0.01, "Hg": 0.48}, "threshold_shift_V": -1.661, "largest_force_left_eV_per_angstrom": 1.34, "dopants": {"Ac": {"effective_coordination_number": 5.5, "oxygen_bond_angstrom": 2.515, "share_of_its_oxygens_on_Si": 0.5, "share_of_its_oxygens_on_Hf": 0.55}, "Hg": {"effective_coordination_number": 2.24, "oxygen_bond_angstrom": 2.077, "share_of_its_oxygens_on_Si": 0.56, "share_of_its_oxygens_on_Hf": 0.33}}, "Si_O_Si_bridges": 41, "oxygens_on_one_Si": 14, "O_O_bonds": 0}, "structure_from_the_learned_potentials": {"cell_angstrom": [10.5, 10.5, 29.0], "elements": "Si Si Si Si O Si O O O O O O O O Si O Si O O O O Si Si O Si O Si Si O Si O Si O O Si O O Si Si O Si O O O Si O Si O O O O O O O O Si O O O Si O O O O O O Si O O O Si O O O O Hf Hf Hf O O Hf O Hf O Hf O O Hf O O Hf Hf O O Hf Hf O O Hf Hf O O O O Hf O O Hf O Hf O O Hf O O O O O O O Hf O O O O Hf Hf O O O O O Hf Hf O O O O O O O O Hf Hf O O O Ac O Ac Hg Ac O Hg O O O O O Hg Hg Ac", "tags": "101101010100101010011001100100000010100100011100110111110010110101011110122222222111122111122121111111221112212121212212111211212211122212122222111111111111111111", "positions_angstrom": [[5.287, 2.432, 11.941], [0.029, 0.477, 6.045], [9.954, 2.026, 17.742], [1.297, 1.041, 9.651], [0.359, 4.674, 5.406], [2.17, 2.26, 12.31], [9.82, 3.483, 7.428], [8.673, 1.581, 11.755], [0.684, 6.24, 7.616], [1.386, 1.734, 13.589], [0.181, 1.954, 5.394], [3.672, 9.9, 7.697], [0.106, 7.367, 9.855], [10.15, 7.222, 5.417], [4.526, 3.921, 9.338], [7.643, 7.976, 5.495], [10.349, 6.032, 8.963], [6.54, 6.491, 7.293], [8.519, 3.264, 5.125], [4.265, 9.929, 10.332], [5.631, 0.861, 12.023], [5.299, 6.483, 8.305], [2.772, 0.63, 7.096], [6.28, 3.276, 12.87], [8.948, 1.639, 10.201], [7.267, 3.893, 7.347], [9.726, 9.904, 8.566], [6.113, 1.848, 16.45], [4.418, 3.445, 7.797], [9.18, 8.419, 5.922], [9.658, 9.838, 5.246], [4.358, 3.107, 6.226], [4.987, 6.878, 5.214], [2.139, 1.494, 8.324], [1.789, 4.725, 10.709], [1.559, 10.446, 6.254], [3.679, 9.97, 13.055], [0.732, 6.16, 5.986], [6.57, 6.749, 5.705], [5.196, 7.989, 8.895], [3.713, 6.039, 5.877], [9.44, 8.628, 7.541], [3.912, 6.239, 7.481], [5.194, 2.882, 10.374], [3.94, 9.006, 9.055], [3.018, 4.19, 9.828], [8.556, 4.02, 8.302], [9.779, 0.637, 7.49], [5.84, 8.781, 12.276], [1.487, 8.744, 11.712], [2.232, 6.563, 5.484], [0.012, 1.956, 9.887], [5.397, 5.309, 9.407], [1.523, 3.722, 11.933], [8.248, 2.96, 9.502], [1.583, 7.674, 10.528], [7.074, 5.351, 5.054], [8.817, 5.601, 8.625], [2.085, 6.25, 11.187], [9.993, 3.36, 5.817], [0.45, 4.79, 9.807], [2.179, 1.262, 11.0], [3.708, 4.437, 5.529], [0.694, 10.017, 9.323], [3.584, 1.677, 6.137], [0.876, 9.816, 15.76], [7.146, 3.866, 5.723], [3.767, 2.659, 12.629], [2.644, 8.098, 9.394], [8.643, 0.078, 9.603], [4.825, 9.946, 11.867], [5.812, 2.971, 5.492], [2.758, 7.55, 17.751], [0.697, 6.664, 23.893], [7.7, 6.664, 23.886], [4.2, 0.045, 22.415], [5.949, 2.709, 23.516], [7.699, 0.047, 22.417], [5.949, 4.18, 22.123], [9.452, 6.708, 21.93], [9.448, 2.709, 23.522], [6.14, 3.257, 19.447], [4.172, 8.998, 17.846], [9.46, 3.551, 18.178], [10.042, 4.6, 16.318], [5.95, 6.708, 21.93], [9.45, 4.18, 22.132], [4.362, 4.251, 18.616], [6.74, 3.323, 16.848], [4.231, 5.387, 20.322], [7.846, 9.72, 18.396], [7.7, 5.295, 22.413], [7.695, 3.857, 23.943], [0.725, 6.864, 20.004], [0.7, 5.297, 22.418], [2.399, 5.897, 16.499], [8.868, 0.927, 18.026], [7.356, 0.261, 20.197], [10.029, 8.368, 20.187], [2.307, 0.954, 19.613], [3.697, 2.431, 19.157], [6.117, 8.598, 18.327], [2.446, 1.46, 21.933], [2.448, 9.433, 22.132], [7.59, 4.412, 18.618], [10.144, 2.3, 16.126], [2.883, 10.497, 17.995], [0.697, 0.047, 22.418], [5.951, 1.457, 21.933], [6.216, 7.11, 19.821], [2.446, 6.711, 21.935], [5.986, 5.726, 18.351], [4.199, 5.296, 22.414], [4.146, 4.813, 16.679], [4.201, 6.662, 23.888], [8.044, 8.964, 16.518], [9.448, 9.431, 22.127], [4.2, 3.854, 23.941], [4.168, 0.166, 20.313], [5.95, 9.429, 22.126], [5.724, 1.35, 19.787], [9.0, 4.432, 14.719], [7.64, 5.476, 20.3], [0.699, 1.414, 23.893], [8.01, 8.198, 19.933], [10.058, 8.516, 16.246], [2.449, 2.709, 23.518], [9.854, 8.874, 18.285], [7.698, 9.106, 23.943], [0.696, 9.107, 23.944], [0.77, 10.121, 20.335], [1.48, 4.181, 16.051], [2.697, 6.707, 19.721], [2.448, 7.959, 23.52], [4.2, 9.104, 23.942], [0.699, 3.857, 23.946], [0.39, 6.611, 16.201], [7.699, 1.414, 23.892], [9.089, 8.704, 14.357], [4.198, 1.412, 23.887], [2.449, 4.182, 22.129], [9.449, 1.46, 21.936], [5.95, 7.958, 23.516], [9.448, 7.958, 23.516], [4.28, 7.933, 19.81], [3.094, 6.261, 14.616], [7.031, 1.161, 15.278], [4.946, 4.517, 14.508], [2.466, 5.107, 18.533], [8.772, 2.258, 13.944], [3.308, 8.102, 13.806], [2.17, 1.323, 15.864], [8.615, 5.768, 17.394], [10.439, 8.722, 12.943], [4.533, 9.14, 15.953], [6.068, 0.803, 17.786], [6.047, 6.709, 14.518], [0.945, 1.8, 18.35], [4.614, 2.088, 15.857], [7.863, 7.57, 11.289], [7.305, 6.346, 15.988], [6.506, 9.232, 14.604]]}, "structure_after_r2SCAN": {"cell_angstrom": [10.5, 10.5, 29.0], "elements": "Si Si Si Si O Si O O O O O O O O Si O Si O O O O Si Si O Si O Si Si O Si O Si O O Si O O Si Si O Si O O O Si O Si O O O O O O O O Si O O O Si O O O O O O Si O O O Si O O O O Hf Hf Hf O O Hf O Hf O Hf O O Hf O O Hf Hf O O Hf Hf O O Hf Hf O O O O Hf O O Hf O Hf O O Hf O O O O O O O Hf O O O O Hf Hf O O O O O Hf Hf O O O O O O O O Hf Hf O O O Ac O Ac Hg Ac O Hg O O O O O Hg Hg Ac", "tags": "101101010100101010011001100100000010100100011100110111110010110101011110122222222111122111122121111111221112212121212212111211212211122212122222111111111111111111", "positions_angstrom": [[5.235, 2.463, 11.94], [0.029, 0.477, 6.045], [9.534, 2.218, 17.75], [1.311, 1.03, 9.647], [0.359, 4.674, 5.406], [2.128, 2.212, 12.311], [9.82, 3.483, 7.428], [8.731, 1.548, 11.741], [0.684, 6.24, 7.616], [1.333, 1.657, 13.544], [0.181, 1.954, 5.394], [3.672, 9.9, 7.697], [0.055, 7.366, 9.886], [10.15, 7.222, 5.417], [4.514, 3.928, 9.337], [7.643, 7.976, 5.495], [10.351, 6.032, 8.966], [6.54, 6.491, 7.293], [8.519, 3.264, 5.125], [4.326, 9.972, 10.273], [5.685, 0.894, 11.979], [5.299, 6.483, 8.305], [2.772, 0.63, 7.096], [6.168, 3.332, 12.89], [8.988, 1.684, 10.184], [7.267, 3.893, 7.347], [9.726, 9.904, 8.566], [5.672, 2.026, 16.434], [4.418, 3.445, 7.797], [9.18, 8.419, 5.922], [9.658, 9.838, 5.246], [4.358, 3.107, 6.226], [4.987, 6.878, 5.214], [2.139, 1.494, 8.324], [1.781, 4.723, 10.703], [1.559, 10.446, 6.254], [3.838, 9.847, 12.99], [0.732, 6.16, 5.986], [6.57, 6.749, 5.705], [5.162, 7.979, 8.904], [3.713, 6.039, 5.877], [9.44, 8.628, 7.541], [3.912, 6.239, 7.481], [5.177, 2.881, 10.36], [3.915, 9.004, 9.057], [2.997, 4.217, 9.786], [8.556, 4.02, 8.302], [9.779, 0.637, 7.49], [6.016, 8.855, 12.107], [1.394, 8.722, 11.811], [2.232, 6.563, 5.484], [0.026, 1.977, 9.838], [5.392, 5.311, 9.403], [1.539, 3.69, 11.896], [8.24, 2.969, 9.52], [1.526, 7.684, 10.598], [7.074, 5.351, 5.054], [8.817, 5.601, 8.625], [2.061, 6.249, 11.189], [9.993, 3.36, 5.817], [0.432, 4.79, 9.815], [2.165, 1.217, 10.99], [3.708, 4.437, 5.529], [0.671, 10.019, 9.337], [3.584, 1.677, 6.137], [0.466, 9.834, 15.576], [7.146, 3.866, 5.723], [3.72, 2.596, 12.585], [2.6, 8.162, 9.487], [8.636, 0.072, 9.618], [4.893, 9.977, 11.786], [5.812, 2.971, 5.492], [2.34, 7.725, 17.761], [0.298, 6.856, 23.865], [7.301, 6.855, 23.858], [3.801, 0.237, 22.387], [5.55, 2.901, 23.488], [7.3, 0.238, 22.389], [5.55, 4.372, 22.095], [9.052, 6.9, 21.902], [9.049, 2.901, 23.494], [5.764, 3.444, 19.322], [3.725, 9.19, 17.92], [9.072, 3.743, 18.179], [9.708, 4.76, 16.309], [5.551, 6.899, 21.902], [9.051, 4.372, 22.103], [3.964, 4.44, 18.612], [6.436, 3.476, 16.662], [3.838, 5.572, 20.294], [7.447, 9.901, 18.396], [7.301, 5.486, 22.384], [7.296, 4.049, 23.915], [0.314, 7.036, 19.988], [0.301, 5.488, 22.39], [2.02, 6.058, 16.526], [8.45, 1.114, 18.012], [6.931, 0.448, 20.145], [9.628, 8.543, 20.185], [1.892, 1.156, 19.643], [3.296, 2.626, 19.17], [5.719, 8.804, 18.251], [2.047, 1.652, 21.905], [2.049, 9.625, 22.104], [7.206, 4.647, 18.581], [9.718, 2.472, 16.119], [2.412, 10.666, 18.016], [0.298, 0.239, 22.39], [5.552, 1.649, 21.904], [5.818, 7.303, 19.794], [2.046, 6.903, 21.906], [5.604, 5.92, 18.325], [3.8, 5.487, 22.386], [3.788, 5.044, 16.688], [3.802, 6.854, 23.86], [7.715, 9.202, 16.443], [9.049, 9.623, 22.098], [3.801, 4.046, 23.913], [3.769, 0.334, 20.258], [5.551, 9.621, 22.098], [5.308, 1.562, 19.776], [8.735, 4.657, 14.668], [7.26, 5.681, 20.256], [0.3, 1.606, 23.865], [7.607, 8.396, 19.906], [9.672, 8.617, 16.275], [2.05, 2.9, 23.49], [9.474, 9.032, 18.262], [7.299, 9.297, 23.915], [0.297, 9.298, 23.916], [0.373, 10.298, 20.311], [1.142, 4.313, 16.067], [2.281, 6.874, 19.713], [2.049, 8.151, 23.492], [3.801, 9.296, 23.914], [0.3, 4.049, 23.918], [0.031, 6.751, 16.19], [7.3, 1.606, 23.864], [8.739, 8.706, 14.21], [3.799, 1.604, 23.859], [2.05, 4.373, 22.101], [9.05, 1.652, 21.908], [5.55, 8.149, 23.488], [9.049, 8.15, 23.488], [3.882, 8.107, 19.793], [2.614, 6.336, 14.58], [6.492, 1.195, 15.261], [4.47, 4.559, 14.516], [2.05, 5.273, 18.527], [8.156, 2.51, 14.095], [3.064, 8.117, 13.825], [1.757, 1.454, 15.944], [8.236, 5.95, 17.29], [10.315, 8.733, 13.056], [3.943, 9.36, 15.98], [5.615, 1.009, 17.768], [5.582, 6.771, 14.451], [0.526, 1.985, 18.349], [4.168, 2.333, 15.875], [7.926, 9.659, 11.897], [6.898, 6.379, 15.86], [5.987, 9.286, 14.811]]}, "run_times": ["melt and quench of 2 cells with the learned potential PET-MAD, 64 runs (162 atoms): 2,187 to 12,971 s each on 4 vCPUs (AMD EPYC, Intel Xeon).", "r²SCAN relaxation, 117 runs (162 atoms): 395 to 4,771 s each on 16 vCPUs (AMD EPYC, Intel Xeon).", "HSE06 single point (162 atoms): 1,364 s on 16 vCPUs (AMD EPYC)."]}